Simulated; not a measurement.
{"formula": "Na2YPaTe4", "space_group": "P2/m", "property": "magnetic ground state among collinear orders", "method": {"name": "r²SCAN+rVV10", "program": "dft", "known_error": "On compounds of Ce, Yb and the actinides in our tests, it told rightly whether a magnet has a net moment or is an antiferromagnet in 29 of 41, and gave moments to 30 of 43 that have no magnetic order. Its competing phases and elements may have used any of our builds. Put on one zero, their energies agreed within 0.13 meV per atom in nine of ten, but about one magnetic run in fifty ended in another state."}, "notes": ["The moments are spins alone, and a site's is that within a sphere whose radius is about 0.4 of its atom's shortest bond.", "The values with spin–orbit coupling rest on a further run, with no atom moved and the spins started along c. All the others leave it out.", "Few compounds of Pa have been made, so a missing competing phase is likelier than usual.", "A partly filled 5f shell has several states in r²SCAN, and a calculation can end in one that is up to 0.1 eV per atom above the lowest, with another gap and another ranking of the magnetic orders. In our tests, r²SCAN's volumes for metals with moments on uranium, plutonium or americium ran from 6% too small to 15% too large.", "DFT can miss strong correlation in the 5f bands of protactinium, so the real states at the Fermi level may be quite different.", "r²SCAN+rVV10 can give a metal moments that are too large, or that the real one lacks, and can choose the wrong order."], "caution": "Some of these results are doubtful; see the notes after them.", "structure": {"cell": {"a": 7.674, "b": 4.342, "c": 7.917, "beta": 108.14}, "sites": [["Na", "1a", 0, 0, 0], ["Na", "1e", 0.5, 0.5, 0], ["Y", "1f", 0, 0.5, 0.5], ["Pa", "1g", 0.5, 0, 0.5], ["Te", "2m", 0.2425, 0, 0.7384], ["Te", "2n", 0.2475, 0.5, 0.2572]], "relaxed_in": "r²SCAN+rVV10", "starting_structure": "a calculated one from the Alexandria database"}, "values": {"magnetic_order": "antiferromagnetic", "kind_of_order_is_decided_in_this_method": true, "net_moment_μB_per_formula_unit": 0.0, "site_moments_μB": {"Y": [0.08, -0.08], "Pa": [1.43, -1.43]}, "with_spin_orbit": {"sizes_of_spin_moments_μB": {"Pa": 1.31}}, "without_it_on_the_same_k_points": {"sizes_of_spin_moments_μB": {"Pa": 1.44}}, "list_of_orders": [{"order": "the ground state's order (spins opposed in none of the Pa–Pa pairs at 4.34 Å, none at 7.67 Å and all at 7.92 Å)", "energy_meV_per_magnetic_atom": -4.5}, {"order": "spins opposed in none of the Pa–Pa pairs at 4.34 Å, none at 7.67 Å and half at 7.92 Å", "energy_meV_per_magnetic_atom": -2.6}, {"order": "parallel spins", "energy_meV_per_magnetic_atom": 0}, {"order": "spins opposed in none of the Pa–Pa pairs at 4.34 Å, all at 7.67 Å and none at 7.92 Å", "energy_meV_per_magnetic_atom": 22}, {"order": "spins opposed in all of the Pa–Pa pairs at 4.34 Å, all at 7.67 Å and all at 7.92 Å", "energy_meV_per_magnetic_atom": 123}]}, "ground_state": {"method": "r²SCAN+rVV10", "program": "dft", "energy_above_hull_meV_per_atom": 23}, "notes_on_the_results": {"notes": ["By their coarse meshes of k-points, the list's energies can be several meV off.", "The moments on protactinium are the spins alone, without the orbital moment, which opposes the spin and is usually as large or larger. The real moments on protactinium, and their order, may be quite different, and in many such metals they vanish.", "Spins are parallel out to 7.67 Å, and opposed in all of the Pa–Pa pairs at 7.92 Å and in none at 8.68 Å. The spins form alternating (001) layers, 7.5 Å apart.", "This is the lowest state found from ten collinear starts. The list's distances and energies, per Pa, are from rougher runs with fewer k-points, on the structure relaxed from parallel spins. With the full k-points, and relaxed only where that promised a gain, this state lies 4.9 meV per Pa below parallel spins. Relaxing this order promised next to no gain, so its structure is the one to which the parallel start relaxed. The list leaves out further states, from +27 up.", "Spin–orbit coupling takes the ground state's density of states at the Fermi level from 0.25 to 0.32 per eV per atom."]}}